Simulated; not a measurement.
{"formula": "Tl2HgSnTe4", "space_group": "I-42m", "property": "refractive index and optical absorption", "method": {"name": "r²SCAN+rVV10 by independent particles, moved to HSE06's gap, without excitons, local fields, phonons or spin–orbit coupling", "program": "dft", "known_error": "In our tests on 54 crystals with direct gaps over 1.2 eV, it missed the refractive index measured below the gap by 3% on average, while Abbe numbers were about a quarter too high, and absorption near the edge was often only half the measured."}, "notes": ["If p, d or f levels of Tl, Hg and Te form a band edge, spin–orbit coupling mixes them, which can brighten a weak or forbidden transition, though not one that parity forbids, and can shrink the spread between polarisations.", "Coordinates of k are in the reciprocal axes of the conventional cell."], "caution": "Some of these results are doubtful; see the notes after them.", "values": {"refractive_index_at_long_wavelengths": 3.67, "electronic_permittivity": 13.5, "refractive_index_at_589_nm": 4.14, "refractive_index_at_589_nm_by_polarisation": {"across c": 3.82, "along c": 4.72}, "birefringence_at_long_wavelengths": 0.248, "birefringence_at_589_nm": 0.902, "abbe_number": null, "onset_of_direct_absorption_at_1_per_μm_eV": 1.02, "onset_above_band_gap_eV": 0.56, "onset_of_direct_absorption_at_10_per_μm_eV": 1.63, "direct_absorption_at_589_nm_per_μm": 27, "efficiency_of_an_ideal_solar_cell_0.5_μm_thick_by_direct_absorption_percent": 8.5}, "structure": {"cell": {"a": 8.491, "c": 7.223}, "sites": [["Tl", "4c", 0, 0.5, 0], ["Hg", "2a", 0, 0, 0], ["Sn", "2b", 0, 0, 0.5], ["Te", "8i", 0.1819, 0.1819, 0.2606]], "relaxed_in": "r²SCAN+rVV10", "starting_structure": "a measured one from the Crystallography Open Database"}, "ground_state": {"method": "r²SCAN+rVV10", "program": "dft", "energy_above_hull_meV_per_atom": 0, "magnetic_order": "none"}, "notes_on_the_results": {"notes": ["Every transition is moved up by 0.20 eV, which makes the least direct gap 0.81 eV, as in HSE06. The band gap in HSE06 is 0.46 eV, and without phonons nothing is absorbed between the two.", "The transition across r²SCAN+rVV10's least direct gap, at a point near k = (0, 0, 0.85), is forbidden or nearly so: its Kane energy 2|p|²/m is under 0.01 eV. The first transition at that point whose mean Kane energy is 1 eV or more lies 0.68 eV higher.", "Some polarisation reaches 1 per μm at 1.00 eV, and at 1.33 eV all of them do, a spread of 0.34 eV. By axis, it is first reached at 1.00 eV across c and 1.33 eV along c.", "Up to 8 eV, the mean ε₂, smoothed, has peaks of 17 at 2.6 eV and 17 at 3.9 eV.", "Light of 589 nm lies above the direct gap, so the index there is the real part of a complex one, which we haven't tested and which can change fast with the wavelength. The mean index doesn't rise from 656 nm to 486, where it is 4.51 and 4.34, so it has no Abbe number.", "Sunlight (AM1.5G) offers 66.8 mA/cm² above the band gap of 0.46 eV, of which a film 500 nm thick on a mirror, with no reflection at its front, absorbs 46.6 by direct transitions. With only the radiative loss of a perfect absorber with that gap, a film's efficiency would be 8.5%. With so indirect a gap a real film also absorbs with a phonon's help, as silicon does, and could be far more efficient.", "Spin–orbit coupling, which is left out, narrows the least direct gap by 0.15 eV, and may move the onsets by as much. A solar cell's efficiency could be far from this one.", "The onsets share the error of HSE06's gap. In our tests on 27 semiconductors to which it gave under 1 eV, HSE06 missed the measured gap by 0.2 eV on average.", "The remaining notes are on the crystal's structure and ground state.", "In r²SCAN+rVV10, a gap as narrow as this crystal's is often half the real one, or less."]}, "run_times": {"this_property": ["HSE06 single point with band energies, 3 runs (8 atoms, 4×4×4 k-mesh): from 64 s (bands at 17 k-points) to 75 s (bands at 6 k-points) on 16 vCPUs, summing to 3.5 min.", "r²SCAN+rVV10 single point with independent-particle optics, 2 runs (8 atoms, 5×5×5 k-mesh): 22 s (1 k-point for the optics, 14 empty bands) and 2.4 min (46 empty bands) on 4 vCPUs (AMD EPYC).", "Together these used 68 vCPU-minutes."]}}